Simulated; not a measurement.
{"formula": "Ca2CoB10", "space_group": "Pbam", "property": "altermagnetism and spin splitting", "method": {"name": "r²SCAN", "program": "dft", "known_error": "Its classing of a given order agreed with a second analysis for all 137 antiferromagnets in our tests, so it is as sure as the calculated order and structure."}, "notes": ["The remaining notes are on the crystal's structure and ground state.", "r²SCAN puts the magnetic metals Cr, Fe and Co too low in energy beside many of their compounds, so one that has been made can seem unstable, most of all where that element is among its competing phases.", "r²SCAN can give a metal moments that are too large, or that the real one lacks, and can choose the wrong order."], "values": {"is_altermagnet": false, "largest_spin_moment_within_a_sphere_μB": 0.87, "best_other_order_less_best_altermagnet_meV_per_magnetic_atom": -50}, "structure": {"cell": {"a": 5.59, "b": 11.144, "c": 4.176}, "sites": [["Ca", "4g", 0.1896, 0.3628, 0], ["Co", "2b", 0, 0, 0.5], ["B", "4h", 0.0245, 0.1853, 0.5], ["B", "4h", 0.1289, 0.541, 0.5], ["B", "4h", 0.1661, 0.6982, 0.5], ["B", "8i", 0.1963, 0.1123, 0.2023]], "relaxed_in": "r²SCAN", "starting_structure": "a calculated one from the Alexandria database"}, "ground_state": {"method": "r²SCAN", "program": "dft", "energy_above_hull_meV_per_atom": 19, "magnetic_order": "antiferromagnetic"}, "notes_on_the_results": {"notes": ["In the calculated order, spins are opposed in all of the Co–Co pairs at 4.18 Å and in all at 5.59 Å. The real crystal's pattern can be another.", "It isn't an altermagnet, since a translation takes one spin's atoms to the other's, which makes the two spins' bands the same at every k-point. Of the orders that were searched, the best altermagnet lies 50 meV per Co higher. That compares the best order of each sort on the structure and k-points of the search's rougher runs, and so leaves out what each gains by relaxing."]}}